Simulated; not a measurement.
{"formula": "K2PuTa2O7", "space_group": "I4/mmm", "property": "band gap", "method": {"name": "HSE06, without phonons or spin–orbit coupling", "program": "dft", "known_error": "In our tests HSE06 left no gap in two magnets that are measured to have one of about 1 eV or more."}, "notes": ["The calculation keeps the crystal's symmetry, so it could miss a gap that needs orbitals or charges to order, or atoms to pair.", "The remaining notes are on the crystal's structure and ground state.", "A partly filled 5f shell has several states in r²SCAN, and a calculation can end in one that is up to 0.1 eV per atom above the lowest, with another gap and another ranking of the magnetic orders.", "r²SCAN puts the filled 5f levels of plutonium too high and the empty ones too low, which can close a gap.", "Without a U, r²SCAN can turn an insulating oxide or halide with moments into a metal.", "r²SCAN can give a metal moments that are too large, or that the real one lacks, and can choose the wrong order."], "caution": "The crystal's structure or ground state is in some doubt; see the notes after the results.", "structure": {"cell": {"a": 3.989, "c": 21.667}, "sites": [["K", "4e", 0, 0, 0.1928], ["Pu", "2a", 0, 0, 0], ["Ta", "4e", 0, 0, 0.4037], ["O", "2b", 0, 0, 0.5], ["O", "4e", 0, 0, 0.3181], ["O", "8g", 0, 0.5, 0.0841]], "relaxed_in": "r²SCAN", "starting_structure": "a calculated one from the Alexandria database"}, "values": {"band_gap_eV": 0.0}, "ground_state": {"method": "r²SCAN", "program": "dft", "energy_above_hull_meV_per_atom": 32, "band_gap_eV": 0.0, "band_gap_with_spin_orbit_eV": 0.0, "magnetic_order": "antiferromagnetic"}, "notes_on_the_results": {"notes": ["The remaining notes are on the crystal's structure and ground state.", "The ground state's moments on plutonium are the spins alone, without the orbital moments that spin–orbit coupling brings. The real moments on plutonium, and their order, may be quite different, or they may vanish."]}, "run_times": {"this_property": ["HSE06 single point with band energies, 2 runs (24 atoms, 60 k-points, bands at 5 k-points, spin-polarised): 27 to 34 min each on 32 vCPUs (Intel Xeon).", "PBEsol+U single point, 3 runs (24 atoms, 10 k-points, spin-polarised): 36 to 45 s each on 4 vCPUs (Intel Xeon), summing to 2.1 min.", "PBEsol+U search for the lowest filling of the orbitals (24 atoms, 10 k-points, spin-polarised, light settings): 6.3 min on 4 vCPUs (Intel Xeon).", "Together these used 33 vCPU-hours."]}}